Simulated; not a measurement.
{"formula": "CsPbPuCl6", "space_group": "C2", "property": "magnetic ordering temperature, exchange couplings and magnons", "method": {"name": "r²SCAN+U (U = 1 eV on Pu) fit to collinear orders' energies, with a classical Monte Carlo", "program": "The DFT code and UppASD 6.0.2", "known_error": "Our tests had too few crystals with such spins to give its error."}, "notes": ["These values belong to the calculated collinear order, which may well not be the real one, and another order would have others.", "The couplings are from the energies of collinear orders, with the relaxed crystal held. 12 runs were made, in cells of up to 36 atoms. The k-meshes have 9 to 18 points. The order's distortion, which is averaged out of the structure, is left out of these runs too. It lowers the calculated order, so the model can understate that order's stability and its ordering temperature.", "The remaining notes are on the crystal's structure and ground state.", "The crystal's structure is within 0.1 Å of space group P312.", "With spin–orbit coupling a gap in r²SCAN+U is usually too narrow, so it needn't be nearer the real one than the gap without.", "r²SCAN+U can choose the wrong magnetic order, or give one to a crystal that really has none."], "caution": "Some of these results are doubtful; see the notes after them.", "values": {"curie_temperature_K": null}, "structure": {"cell": {"a": 7.453, "b": 12.896, "c": 7.409, "beta": 89.88}, "sites": [["Cs", "2a", 0, 0, 0], ["Pb", "2b", 0, 0.3334, 0.5], ["Pu", "2b", 0, 0.6669, 0.5], ["Cl", "4c", 0.1246, 0.5074, 0.2881], ["Cl", "4c", 0.1756, 0.8096, 0.2892], ["Cl", "4c", 0.1995, 0.1817, 0.2907]], "relaxed_in": "r²SCAN+U (U = 1 eV on Pu)", "starting_structure": "a calculated one from the Alexandria database"}, "ground_state": {"method": "r²SCAN+U", "program": "dft", "energy_above_hull_meV_per_atom": 22, "magnetic_order": "ferromagnetic", "kind_of_order_is_decided_in_this_method": false}, "notes_on_the_results": {"notes": ["Because of the f moments of Pu, none of the figures below is given as a value.", "They are fitted to E = −Σ J e·e over pairs of unit vectors, so a positive J favours parallel spins. There are 3 couplings, out to 7.5 Å, which take in those of longer bonds. The fit misses the energies by 0.00 meV per spin, where those energies span 0.03 meV per spin. The spins are Pu 5.0 μB, by the orders' net moments. Spin–orbit coupling is left out, and the functional describes the f moments of Pu badly, so what follows may be far from the truth.", "No coupling reaches 0.01 meV, so its spins are as good as free, and there are no values.", "The remaining notes are on the crystal's structure and ground state.", "The ground state's moments on plutonium are the spins alone, without the orbital moments that spin–orbit coupling brings. The real moments on plutonium, and their order, may be quite different, or they may vanish.", "The magnetic order is undecided, since the lowest states are too close to rank with confidence. The spins lie 7.4 Å or more apart and hardly couple, so they would be paramagnetic at all but the lowest temperatures.", "An order of the f orbitals shifts atoms by up to 0.03 Å, which is averaged out in the structure that is given."]}, "run_times": {"this_property": ["r²SCAN+U single point, 6 runs (spin-polarised): from 59 s to 4.4 min (both of those: 36 atoms, 9 k-points) on 16 vCPUs, summing to 11 min.", "r²SCAN+U single point, 6 runs (18 atoms, 18 k-points, spin-polarised): 4.8 to 8.1 min each on 4 vCPUs (Intel Xeon), summing to 38 min.", "Together these used 5.5 vCPU-hours."]}}